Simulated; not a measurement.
{"material": "amorphous SiO₂/largely crystalline HfO₂ with an oxide layer of 75% Y and 25% Li", "family": "dipole layers between amorphous silica and largely crystalline hafnia", "design": {"dopant": "Li", "codopant": "Y", "share": 75}, "added_cations_1e14_per_cm2": {"Li": 1.81, "Y": 5.44}, "method": "Learned potentials made this structure. NEP89 quenched the two films, and PET-MAD relaxed them, and then, with every mass set to 25 u, melted the middle of the stack at 5000 K, held it at 3200 K for 4.5 ps, cooled it to 1400 K in 9 ps and then to 100 K, and relaxed it. r²SCAN at 500 eV (PAW, Γ point, dipole correction) then relaxed it for up to 12 steps, towards 0.12 eV/Å. Atoms tagged 0 stayed where the potentials put them, and those tagged 2 moved as one body. The undoped stacks' and crystalline oxides' values were calculated beforehand in the DFT code, with the same PAW files. A threshold shift is the vacuum step of a blank, which is the same stack with a layer of HfO₂, less this stack's.", "check_against_measurements": "This method missed its check: for six elements, differences between mean shifts were 0.32 V off, where 0.25 was allowed and predicting no change gives 0.44. That supports a large change's direction, and not its size. The other quantities are unchecked. No measured shift was compared for Li. Measured with Y alone, in other stacks: −0.14 V for 0.1 nm of its oxide, and −0.22 V for 0.7 nm (Zheng et al., IEEE Transactions on Electron Devices, 2022).", "limits": "There is no silicon channel, gate metal or fixed charge, and the layer was put at the interface by hand. The potentials have no explicit long-range electrostatics. PET-MAD's energies favour large dipoles more than r²SCAN's do, so it probably exaggerates differences between layers. The slab's free faces can set its gap. The melt's height is fixed by an assumed volume for each oxide, which the added thickness mostly repeats.", "note": "This is one small glass. Its step scatters from glass to glass by 0.6 to 1.2 V, depending on the layer, so only the mean of many is a prediction. A state's shares are as the DFT code divides it among the atoms, and another division would give other shares.", "zero_of_the_shifts": "The blank only adds HfO₂ to HfO₂, which should shift nothing, yet its vacuum step lies 0.26 ± 0.05 V from that of the stack with no layer, for an unknown cause. So the zero of these shifts is unsure by about that much, and those from the blank were mostly more negative than the measured ones.", "threshold_shift_of_all_cells_V": {"mean": -0.529, "standard_error": 0.073, "cells": 128, "mean_from_the_stack_with_no_layer": -0.265}, "r2SCAN": {"vacuum_step_hafnia_less_silica_eV": -1.231, "slab_gap_eV": 4.215, "highest_filled_state_shares": {"O": 0.94, "Si": 0.0, "Hf": 0.04, "Y": 0.01, "Li": 0.0}, "lowest_empty_state_shares": {"O": 0.4, "Si": 0.0, "Hf": 0.59, "Y": 0.0, "Li": 0.0}, "threshold_shift_V": -0.387, "largest_force_left_eV_per_angstrom": 0.295, "dopants": {"Li": {"effective_coordination_number": 3.67, "oxygen_bond_angstrom": 2.002, "share_of_its_oxygens_on_Si": 0.22, "share_of_its_oxygens_on_Hf": 0.78}, "Y": {"effective_coordination_number": 4.97, "oxygen_bond_angstrom": 2.247, "share_of_its_oxygens_on_Si": 0.67, "share_of_its_oxygens_on_Hf": 0.44}}, "Si_O_Si_bridges": 41, "oxygens_on_one_Si": 14, "O_O_bonds": 0}, "structure_from_the_learned_potentials": {"cell_angstrom": [10.5, 10.5, 29.0], "elements": "O O O O O O Si Si O Si Si O Si Si O O O Si O O O O O Si O Si O O O O O O Si O O Si Si Si O Si O O O O Si O O O Si O O Si Si Si O Si O O O Si O Si O O O Si O O O Si O O O Hf O Hf O O Hf O O O O O Hf Hf O O O O O O Hf O Hf O O O O Hf O O O O O O Hf Hf Hf Hf O O Hf O O O Hf Hf O O O Hf O O O Hf Hf Hf O Hf O O O Hf Hf O O Hf O O O O O Hf O Y O O Y O O Y O Y O O Y O O Y Li Li", "tags": "010010110101110000001111100001100101110110010101000011100010001111111111211221122212122212112112111122211112121122222122212122222121121112112111111111111111111111", "positions_angstrom": [[6.141, 8.973, 7.439], [3.219, 1.825, 13.134], [9.391, 1.949, 9.198], [10.166, 5.298, 6.392], [0.817, 7.573, 9.858], [6.963, 2.756, 8.551], [8.332, 3.218, 9.376], [0.271, 6.695, 16.444], [1.742, 6.793, 5.62], [4.641, 8.843, 10.579], [8.683, 5.002, 6.999], [0.958, 0.649, 12.396], [8.89, 8.405, 13.053], [3.733, 9.427, 13.387], [5.403, 3.307, 6.593], [3.148, 7.397, 7.797], [1.824, 9.548, 8.121], [3.17, 6.574, 6.393], [3.683, 3.306, 8.571], [4.172, 9.455, 9.188], [6.189, 9.214, 11.032], [6.612, 5.74, 11.152], [9.602, 8.008, 11.67], [3.271, 3.653, 10.144], [4.674, 7.162, 10.519], [0.199, 6.823, 6.143], [8.494, 9.266, 6.714], [4.538, 7.1, 5.664], [6.724, 8.22, 5.143], [2.438, 2.432, 10.807], [2.888, 5.224, 13.317], [7.877, 6.436, 6.777], [0.592, 8.653, 8.708], [0.384, 5.678, 11.986], [10.077, 9.801, 9.192], [9.038, 0.43, 9.639], [0.488, 7.232, 11.373], [4.346, 1.631, 14.297], [7.638, 0.006, 8.953], [7.119, 10.437, 11.756], [6.363, 1.275, 12.022], [3.407, 5.007, 6.644], [8.854, 4.558, 8.572], [2.001, 7.353, 12.004], [5.357, 8.448, 6.082], [7.598, 9.428, 13.034], [4.016, 9.436, 6.424], [4.689, 0.035, 14.088], [8.147, 7.855, 5.932], [7.968, 3.675, 6.313], [6.979, 1.038, 6.605], [7.304, 10.127, 7.426], [1.859, 2.058, 12.317], [5.379, 5.64, 10.129], [3.616, 1.866, 15.729], [4.506, 4.257, 7.56], [0.11, 7.644, 7.545], [5.345, 5.358, 8.473], [5.517, 2.708, 14.217], [3.329, 9.028, 7.872], [9.567, 7.525, 5.165], [6.842, 2.643, 6.941], [8.085, 3.412, 10.909], [0.298, 0.599, 15.075], [3.731, 9.506, 11.739], [0.803, 10.287, 13.766], [2.442, 5.019, 10.548], [0.823, 5.898, 17.806], [4.739, 4.189, 10.761], [2.124, 5.677, 12.031], [10.071, 9.143, 13.886], [0.952, 3.132, 13.055], [10.393, 3.545, 23.855], [5.142, 1.426, 19.732], [2.026, 8.285, 19.018], [10.391, 10.236, 22.33], [5.142, 9.117, 22.042], [10.208, 7.713, 19.796], [6.601, 9.229, 18.377], [5.141, 6.395, 21.843], [5.142, 3.866, 22.033], [6.89, 3.546, 23.852], [3.181, 5.431, 19.911], [8.641, 9.121, 22.037], [7.068, 3.894, 18.505], [6.892, 4.984, 22.323], [10.394, 6.352, 23.795], [10.389, 1.102, 23.806], [1.799, 3.04, 18.196], [1.641, 9.116, 22.038], [10.473, 5.128, 20.176], [8.711, 5.167, 18.241], [1.641, 7.643, 23.427], [10.438, 8.28, 16.846], [1.462, 6.508, 19.744], [8.642, 3.87, 22.041], [7.195, 8.905, 16.516], [3.447, 2.59, 20.048], [1.258, 6.396, 15.217], [7.522, 5.519, 15.207], [5.149, 1.144, 21.846], [8.642, 6.398, 21.84], [3.389, 8.792, 23.857], [4.956, 8.158, 18.746], [3.372, 0.043, 20.15], [10.47, 0.004, 20.246], [8.674, 1.284, 19.662], [1.642, 2.396, 23.431], [8.633, 6.384, 19.805], [5.141, 7.645, 23.43], [1.639, 0.286, 18.03], [6.979, 2.414, 19.967], [10.394, 4.982, 22.323], [3.392, 6.349, 23.799], [1.646, 6.393, 21.841], [10.39, 8.793, 23.854], [3.392, 10.23, 22.329], [10.278, 3.868, 18.164], [6.891, 6.352, 23.798], [6.892, 8.794, 23.855], [8.643, 1.15, 21.846], [1.784, 1.49, 19.791], [1.644, 3.863, 22.037], [8.596, 2.613, 18.022], [3.393, 3.543, 23.854], [3.393, 4.982, 22.324], [8.641, 7.648, 23.425], [5.143, 2.398, 23.428], [3.394, 1.101, 23.798], [3.498, 4.095, 18.447], [1.638, 1.143, 21.848], [8.269, 4.22, 13.977], [7.438, 7.806, 19.421], [6.892, 10.236, 22.33], [0.236, 9.282, 18.697], [8.979, 10.337, 18.101], [5.189, 3.059, 18.307], [8.642, 2.398, 23.432], [6.917, 10.45, 20.091], [10.408, 2.445, 19.718], [6.896, 1.103, 23.806], [3.707, 4.915, 16.709], [6.908, 5.188, 20.128], [3.518, 9.307, 18.048], [5.108, 0.214, 18.088], [3.513, 6.488, 15.173], [5.8, 5.821, 14.251], [6.651, 4.538, 16.646], [1.612, 1.852, 16.272], [3.342, 8.356, 16.422], [9.384, 6.075, 15.876], [8.972, 9.745, 15.967], [2.213, 9.547, 13.971], [10.498, 4.605, 14.206], [8.192, 7.15, 13.754], [8.63, 0.204, 11.188], [6.161, 7.243, 12.718], [4.375, 7.992, 13.69], [0.162, 3.507, 16.199], [6.631, 3.459, 12.431], [5.575, 6.949, 20.054], [5.07, 3.615, 15.92]]}, "structure_after_r2SCAN": {"cell_angstrom": [10.5, 10.5, 29.0], "elements": "O O O O O O Si Si O Si Si O Si Si O O O Si O O O O O Si O Si O O O O O O Si O O Si Si Si O Si O O O O Si O O O Si O O Si Si Si O Si O O O Si O Si O O O Si O O O Si O O O Hf O Hf O O Hf O O O O O Hf Hf O O O O O O Hf O Hf O O O O Hf O O O O O O Hf Hf Hf Hf O O Hf O O O Hf Hf O O O Hf O O O Hf Hf Hf O Hf O O O Hf Hf O O Hf O O O O O Hf O Y O O Y O O Y O Y O O Y O O Y Li Li", "tags": "010010110101110000001111100001100101110110010101000011100010001111111111211221122212122212112112111122211112121122222122212122222121121112112111111111111111111111", "positions_angstrom": [[6.141, 8.973, 7.439], [2.964, 1.803, 13.755], [9.391, 1.949, 9.198], [10.166, 5.298, 6.392], [0.923, 7.585, 9.842], [6.963, 2.756, 8.551], [8.335, 3.218, 9.372], [0.566, 6.498, 16.413], [1.742, 6.793, 5.62], [4.684, 8.808, 10.556], [8.683, 5.002, 6.999], [1.197, 0.499, 12.398], [9.032, 8.35, 13.025], [3.845, 9.247, 13.352], [5.403, 3.307, 6.593], [3.148, 7.397, 7.797], [1.824, 9.548, 8.121], [3.17, 6.574, 6.393], [3.683, 3.306, 8.571], [4.172, 9.455, 9.188], [6.221, 9.221, 11.017], [6.771, 5.81, 11.009], [9.74, 7.968, 11.643], [3.432, 3.565, 10.196], [4.735, 7.142, 10.482], [0.199, 6.823, 6.143], [8.494, 9.266, 6.714], [4.538, 7.1, 5.664], [6.724, 8.22, 5.143], [2.92, 2.282, 11.073], [2.872, 4.978, 13.282], [7.877, 6.436, 6.777], [0.592, 8.653, 8.708], [0.416, 5.603, 11.929], [10.077, 9.801, 9.192], [9.044, 0.431, 9.631], [0.599, 7.149, 11.336], [4.473, 1.47, 14.434], [7.638, 0.006, 8.953], [7.186, 10.4, 11.763], [6.487, 1.252, 12.09], [3.407, 5.007, 6.644], [8.854, 4.558, 8.572], [2.122, 7.181, 11.962], [5.357, 8.448, 6.082], [7.702, 9.316, 12.97], [4.016, 9.436, 6.424], [4.777, -0.059, 13.936], [8.147, 7.855, 5.932], [7.968, 3.675, 6.313], [6.979, 1.038, 6.605], [7.304, 10.127, 7.426], [1.998, 1.967, 12.419], [5.469, 5.657, 10.097], [4.104, 1.476, 16.015], [4.506, 4.257, 7.56], [0.11, 7.644, 7.545], [5.345, 5.358, 8.473], [5.53, 2.63, 14.187], [3.329, 9.028, 7.872], [9.567, 7.525, 5.165], [6.842, 2.643, 6.941], [8.094, 3.411, 10.903], [0.544, 0.455, 15.095], [3.747, 9.404, 11.724], [1.004, 10.154, 13.769], [2.45, 4.823, 10.535], [1.165, 5.701, 17.751], [4.855, 4.229, 10.763], [2.138, 5.502, 11.998], [10.218, 9.079, 13.847], [0.912, 3.052, 12.738], [10.835, 3.285, 23.796], [5.569, 1.18, 19.678], [2.442, 8.043, 18.947], [10.833, 9.976, 22.271], [5.584, 8.857, 21.984], [10.636, 7.475, 19.756], [6.999, 8.963, 18.365], [5.583, 6.135, 21.785], [5.584, 3.606, 21.975], [7.332, 3.286, 23.794], [3.602, 5.183, 19.805], [9.083, 8.861, 21.978], [7.485, 3.669, 18.442], [7.333, 4.724, 22.265], [10.836, 6.092, 23.736], [10.831, 0.842, 23.748], [2.191, 2.788, 18.14], [2.082, 8.856, 21.979], [10.911, 4.877, 20.112], [9.126, 4.926, 18.19], [2.083, 7.383, 23.368], [10.766, 8.08, 16.805], [1.888, 6.271, 19.682], [9.084, 3.611, 21.982], [7.544, 8.633, 16.482], [3.867, 2.337, 19.98], [1.532, 6.217, 15.171], [7.768, 5.458, 15.166], [5.591, 0.885, 21.787], [9.083, 6.138, 21.782], [3.83, 8.532, 23.798], [5.347, 7.905, 18.693], [3.796, -0.206, 20.087], [10.91, -0.235, 20.19], [9.086, 1.045, 19.619], [2.083, 2.137, 23.373], [9.068, 6.139, 19.758], [5.583, 7.385, 23.371], [2.043, 0.035, 17.965], [7.4, 2.178, 19.907], [10.836, 4.722, 22.265], [3.834, 6.089, 23.74], [2.088, 6.133, 21.782], [10.832, 8.533, 23.795], [3.833, 9.97, 22.27], [10.688, 3.63, 18.124], [7.333, 6.092, 23.739], [7.334, 8.534, 23.797], [9.084, 0.89, 21.787], [2.199, 1.234, 19.728], [2.085, 3.604, 21.978], [9.009, 2.378, 17.958], [3.835, 3.283, 23.795], [3.834, 4.722, 22.265], [9.083, 7.388, 23.367], [5.585, 2.138, 23.369], [3.836, 0.841, 23.74], [3.905, 3.82, 18.373], [2.08, 0.883, 21.79], [8.485, 4.106, 13.994], [7.843, 7.537, 19.389], [7.334, 9.976, 22.272], [0.654, 9.04, 18.648], [9.348, 10.086, 18.1], [5.616, 2.816, 18.234], [9.084, 2.138, 23.374], [7.34, 10.202, 20.057], [10.818, 2.202, 19.671], [7.338, 0.843, 23.747], [4.024, 4.637, 16.619], [7.349, 4.929, 20.079], [3.928, 9.071, 17.967], [5.545, -0.044, 18.056], [3.763, 6.237, 15.107], [6.066, 5.614, 14.075], [6.977, 4.449, 16.634], [2.007, 1.648, 16.189], [3.712, 8.072, 16.367], [9.663, 5.904, 15.842], [9.29, 9.565, 15.988], [2.356, 9.322, 14.007], [10.743, 4.425, 14.202], [8.379, 7.092, 13.756], [8.688, 0.179, 11.181], [6.363, 7.183, 12.644], [4.544, 7.834, 13.621], [0.572, 3.332, 16.138], [6.772, 3.45, 12.523], [5.991, 6.638, 19.967], [5.454, 3.404, 15.981]]}, "run_times": ["melt and quench of 2 cells with the learned potential PET-MAD, 64 runs (162 atoms): 1,920 to 5,790 s each on 4 vCPUs (AMD EPYC, Intel Xeon).", "r²SCAN relaxation, 128 runs (162 atoms): 92 to 1,271 s each on 16 vCPUs (AMD EPYC, Intel Xeon).", "HSE06 single point, 4 runs (162 atoms): 438 to 804 s each on 16 vCPUs (AMD EPYC, Intel Xeon)."]}